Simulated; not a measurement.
{"formula": "Sc2Pd4GaAl", "space_group": "P-3m1", "property": "relaxed structure and formation energy", "method": {"name": "r²SCAN", "program": "dft", "known_error": "On alloys and other crystals with few anions or none in our tests, it missed measured formation enthalpies by 0.05 eV per atom and volumes by 1.5% on average. Its competing phases and elements may have used any of our builds. Put on one zero, their energies agreed within 0.13 meV per atom in nine of ten, but about one magnetic run in fifty ended in another state."}, "notes": ["A learned potential took the relaxation's first steps, and DFT finished it. No distortion of lower symmetry was looked for, except any that an order of spins or orbitals brings, so the crystal may be unstable against one.", "The hull is built from a list of measured and predicted phases of these elements, in the same method. Most of those were relaxed by a learned potential and then loosely by DFT, which in a few left the potential's cell as it was.", "In our tests the cohesive energies of 22 transition metals missed by 0.4 eV per atom on average, and a compound carries its elements' errors in proportion.", "The states at the Fermi level are averaged over about 0.1 eV.", "A label such as Pd1 counts that element's sites, in the structure's order.", "Our list of phases has no other structure of this formula, so none was compared."], "values": {"formation_energy_eV_per_atom": -0.894, "energy_above_hull_meV_per_atom": 31, "cohesive_energy_eV_per_atom": 4.75, "band_gap_eV": 0.0, "states_at_fermi_level_per_eV_per_atom": 0.65, "unenhanced_sommerfeld_coefficient_mJ_per_K2_per_mol_of_atoms": 1.53, "density_g_per_cm3": 7.49, "volume_Å3_per_atom": 16.98, "magnetic_order": "none", "dimensions_of_bonding": 3, "is_polar": false, "nearest_neighbours_Å": {"Pd–Al": 2.57, "Pd–Ga": 2.57, "Sc–Pd": 2.83}, "neighbours": {"Sc": "8 Pd (3 at 2.83, 3 at 2.85 and 2 at 2.89 Å), 3 Ga at 3.27 Å and 3 Al at 3.28 Å", "Pd1": "3 Al at 2.57 Å, 4 Pd (1 at 2.84 and 3 at 2.86 Å) and 4 Sc (3 at 2.85 and 1 at 2.89 Å)", "Pd2": "3 Ga at 2.57 Å, 4 Sc (3 at 2.83 and 1 at 2.89 Å) and 4 Pd (1 at 2.84 and 3 at 2.88 Å)", "Ga": "6 Pd at 2.57 Å and 6 Sc at 3.27 Å", "Al": "6 Pd at 2.57 Å and 6 Sc at 3.28 Å"}, "lowest_mixture_of_other_formulas": [{"formula": "ScPdGa", "space_group": "Pnma", "share_of_atoms": 0.375, "formation_energy_eV_per_atom": -0.892, "structure_is_from": "the Materials Project"}, {"formula": "Sc2Pd5Al", "space_group": "Pbam", "share_of_atoms": 0.25, "formation_energy_eV_per_atom": -0.934, "structure_is_from": "Alexandria"}, {"formula": "ScPd5Al2", "space_group": "I4/mmm", "share_of_atoms": 0.25, "formation_energy_eV_per_atom": -0.944, "structure_is_by_analogy": true}, {"formula": "ScPd2Al", "space_group": "Fm-3m", "share_of_atoms": 0.125, "formation_energy_eV_per_atom": -0.965, "structure_is_from": "the Materials Project"}], "energy_above_that_mixture_meV_per_atom": 31}, "structure": {"cell": {"a": 4.266, "c": 8.62}, "sites": [["Sc", "2d", "1/3", "2/3", 0.2489], ["Pd", "2d", "1/3", "2/3", 0.5846], ["Pd", "2d", "1/3", "2/3", 0.9139], ["Ga", "1a", 0, 0, 0], ["Al", "1b", 0, 0, 0.5]], "relaxed_in": "r²SCAN", "before_relaxation": {"source": "a calculated one from the Open Quantum Materials Database", "space_group": "P-3m1", "cell": {"a": 4.302, "c": 8.701}, "sites": [["Sc", "2d", "1/3", "2/3", 0.249], ["Pd", "2d", "1/3", "2/3", 0.5848], ["Pd", "2d", "1/3", "2/3", 0.9128], ["Ga", "1a", 0, 0, 0], ["Al", "1b", 0, 0, 0.5]]}}, "notes_on_the_results": {"notes": ["The formation energy is relative to hcp Sc (ferromagnetic in r²SCAN, unlike the real metal; the moments lower that metal by about 40 meV per Sc atom), fcc Pd (ferromagnetic in r²SCAN, unlike the real metal; the moments lower that metal by about 10 meV per Pd atom), α-Ga and fcc Al.", "No lower state came from starting with parallel or opposed spins."]}, "run_times": {"relaxation_and_ground_state": ["The learned potential PET-MAD, first guess at the structure, which DFT may not use (8 atoms): 12 s on 4 vCPUs (Intel Xeon).", "r²SCAN single point, 10 runs: from 4 s (8 atoms, 243 k-points, light settings) to 26 s (16 atoms, 128 k-points, spin-polarised, light settings) on 4 vCPUs, summing to 2.5 min.", "r²SCAN single point, 2 runs (16 atoms, 128 k-points, spin-polarised, light settings): 13 s each on 16 vCPUs (AMD EPYC).", "r²SCAN relaxation (8 atoms, 375 k-points, 5 steps): 7 s on 16 vCPUs (AMD EPYC).", "r²SCAN single point with band energies (8 atoms, 405 k-points, bands at 212 k-points): 7 s on 16 vCPUs (AMD EPYC).", "Together these used 22 vCPU-minutes."]}}